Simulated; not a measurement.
{"material": "amorphous Be₀.₇Si₀.₃O₁.₃ on GaN", "family": "amorphous insulators on GaN and silicon carbide", "design": {"channel": "GaN", "host": "Be", "guest": "Si", "share": 0.3, "nitrogen": 0}, "what": "one periodic stack of amorphous Be₀.₇Si₀.₃O₁.₃ and GaN(0001), with two interfaces", "formula": "Be42Ga120H18N120O87Si18", "method": "Quenched from the melt with the learned potential PET-MAD, and partly relaxed in r²SCAN with the channel's inner planes held. The barriers use this stack's line-up, HSE06 edges for the channel, and dielectric-dependent PBE0 edges for the vibrating glass. The channel is two mirrored halves, whose backs are capped with hydrogen and face each other across a gap.", "check_against_measurements": {"summary": "Barriers for holes were compared with 18 photoemission values from three groups, mostly of simple oxides on GaN. A change of insulator within one group's values was 0.63 eV off, against 1.03 eV for predicting no change, but among the metal oxides alone it was hardly better than predicting no change. Barriers for electrons failed the same check (1.6 eV off, no better than no change), and oxynitrides, the interface's own dipole and the other properties are unchecked.", "properties": {"barrier for holes": {"bar": "missed, with an error in a change of 0.63 eV, where 0.5 was allowed and predicting no change gives 1.03", "least_change_taken_as_resolved": "0.65 eV"}}, "failed": {"barrier for electrons": "an error in a change of 1.63 eV, against a bar of 0.50 and 1.60 for predicting no change"}}, "known_limit": "Against 12 measured cases on GaN and SiC, ten of this method's conduction edges were within about 0.8 eV, as often high as low. MgO's was about 3 eV too low, and that of an oxide of Al and Ti 1.5 eV too high. So a change in the barrier for electrons between insulators was no better than predicting none.", "caveats": ["By our own rule, a cell is partly crystallised if its cations' strongest Bragg peak is over half a perfect crystal's. Glassy ones have 0.15 to 0.4 of it, and some lie between.", "The hybrid's gaps of these glasses can miss those of real films by about 2 eV either way. Silica's is 9.9 eV against a measured 8.9 (Afanas'ev and Stesmans, 2000), and MgO's barriers on GaN are 2.3 eV for holes and 0.1 for electrons, against a measured 1.2 and 2.8 (Supardan and colleagues, 2019)."], "quench_ps": 14.7, "partly_crystallised": false, "strongest_bragg_peak_of_the_cations": 0.216, "barriers_ev": {"electrons": 3.886, "holes": 1.516}, "r2scan_gap_at_one_k_point_ev": 1.145, "largest_force_left_ev_angstrom": 0.065, "structure_from_learned_potential": {"lattice_angstrom": [[9.567, 5.524, 0.0], [-9.567, 5.524, 0.0], [0.0, 0.0, 46.238]], "sites_fractional": [["Ga", 0.9934, 0.4987, 0.6074], ["Ga", 0.1651, 0.8326, 0.6095], ["Ga", 0.9991, 0.9992, 0.6017], ["Ga", 0.1749, 0.3374, 0.6046], ["Ga", 0.3367, 0.674, 0.6063], ["Ga", 0.338, 0.1723, 0.6075], ["Ga", 0.5044, 0.5057, 0.6072], ["Ga", 0.6635, 0.8297, 0.6059], ["Ga", 0.5023, 0.0057, 0.6056], ["Ga", 0.6674, 0.3367, 0.6031], ["Ga", 0.8252, 0.6622, 0.6083], ["Ga", 0.837, 0.1726, 0.6041], ["N", 0.163, 0.6665, 0.5947], ["N", 0.3284, 0.9994, 0.5941], ["N", 0.1672, 0.1631, 0.5921], ["N", 0.3385, 0.5086, 0.5926], ["N", 0.5026, 0.8404, 0.592], ["N", 0.4986, 0.3365, 0.5917], ["N", 0.6677, 0.6682, 0.5914], ["N", 0.8325, 0.9996, 0.5932], ["N", 0.6694, 0.1696, 0.591], ["N", 0.8345, 0.5035, 0.5917], ["N", 0.9977, 0.8303, 0.5951], ["N", 0.0089, 0.341, 0.5922], ["Ga", 0.166, 0.6663, 0.5514], ["Ga", 0.3322, 0.9997, 0.5512], ["Ga", 0.168, 0.1668, 0.5497], ["Ga", 0.3352, 0.5021, 0.5506], ["Ga", 0.5004, 0.8343, 0.5503], ["Ga", 0.4994, 0.3341, 0.5501], ["Ga", 0.6667, 0.6661, 0.5503], ["Ga", 0.8318, 0.9993, 0.55], ["Ga", 0.6665, 0.1667, 0.5496], ["Ga", 0.834, 0.5008, 0.5501], ["Ga", 0.9996, 0.8309, 0.5509], ["Ga", 0.0018, 0.3355, 0.5502], ["N", 0.0, 0.5, 0.5368], ["N", 0.1667, 0.8333, 0.5368], ["N", 0.0, 0.0, 0.5368], ["N", 0.1667, 0.3333, 0.5368], ["N", 0.3333, 0.6667, 0.5368], ["N", 0.3333, 0.1667, 0.5368], ["N", 0.5, 0.5, 0.5368], ["N", 0.6667, 0.8333, 0.5368], ["N", 0.5, 0.0, 0.5368], ["N", 0.6667, 0.3333, 0.5368], ["N", 0.8333, 0.6667, 0.5368], ["N", 0.8333, 0.1667, 0.5368], ["Ga", 0.0, 0.5, 0.4945], ["Ga", 0.1667, 0.8333, 0.4945], ["Ga", 0.0, 0.0, 0.4945], ["Ga", 0.1667, 0.3333, 0.4945], ["Ga", 0.3333, 0.6667, 0.4945], ["Ga", 0.3333, 0.1667, 0.4945], ["Ga", 0.5, 0.5, 0.4945], ["Ga", 0.6667, 0.8333, 0.4945], ["Ga", 0.5, 0.0, 0.4945], ["Ga", 0.6667, 0.3333, 0.4945], ["Ga", 0.8333, 0.6667, 0.4945], ["Ga", 0.8333, 0.1667, 0.4945], ["N", 0.1667, 0.6667, 0.4806], ["N", 0.3333, 1.0, 0.4806], ["N", 0.1667, 0.1667, 0.4806], ["N", 0.3333, 0.5, 0.4806], ["N", 0.5, 0.8333, 0.4806], ["N", 0.5, 0.3333, 0.4806], ["N", 0.6667, 0.6667, 0.4806], ["N", 0.8333, 1.0, 0.4806], ["N", 0.6667, 0.1667, 0.4806], ["N", 0.8333, 0.5, 0.4806], ["N", 0.0, 0.8333, 0.4806], ["N", 1.0, 0.3333, 0.4806], ["Ga", 0.1667, 0.6667, 0.4383], ["Ga", 0.3333, 1.0, 0.4383], ["Ga", 0.1667, 0.1667, 0.4383], ["Ga", 0.3333, 0.5, 0.4383], ["Ga", 0.5, 0.8333, 0.4383], ["Ga", 0.5, 0.3333, 0.4383], ["Ga", 0.6667, 0.6667, 0.4383], ["Ga", 0.8333, 1.0, 0.4383], ["Ga", 0.6667, 0.1667, 0.4383], ["Ga", 0.8333, 0.5, 0.4383], ["Ga", 0.0, 0.8333, 0.4383], ["Ga", 1.0, 0.3333, 0.4383], ["N", 0.0, 0.5, 0.4245], ["N", 0.1667, 0.8333, 0.4245], ["N", 0.0, 0.0, 0.4245], ["N", 0.1667, 0.3333, 0.4245], ["N", 0.3333, 0.6667, 0.4245], ["N", 0.3333, 0.1667, 0.4245], ["N", 0.5, 0.5, 0.4245], ["N", 0.6667, 0.8333, 0.4245], ["N", 0.5, 0.0, 0.4245], ["N", 0.6667, 0.3333, 0.4245], ["N", 0.8333, 0.6667, 0.4245], ["N", 0.8333, 0.1667, 0.4245], ["Ga", 0.0, 0.5, 0.3821], ["Ga", 0.1667, 0.8333, 0.3821], ["Ga", 0.0, 0.0, 0.3821], ["Ga", 0.1667, 0.3333, 0.3821], ["Ga", 0.3333, 0.6667, 0.3821], ["Ga", 0.3333, 0.1667, 0.3821], ["Ga", 0.5, 0.5, 0.3821], ["Ga", 0.6667, 0.8333, 0.3821], ["Ga", 0.5, 0.0, 0.3821], ["Ga", 0.6667, 0.3333, 0.3821], ["Ga", 0.8333, 0.6667, 0.3821], ["Ga", 0.8333, 0.1667, 0.3821], ["N", 0.1667, 0.6667, 0.3683], ["N", 0.3333, 1.0, 0.3683], ["N", 0.1667, 0.1667, 0.3683], ["N", 0.3333, 0.5, 0.3683], ["N", 0.5, 0.8333, 0.3683], ["N", 0.5, 0.3333, 0.3683], ["N", 0.6667, 0.6667, 0.3683], ["N", 0.8333, 1.0, 0.3683], ["N", 0.6667, 0.1667, 0.3683], ["N", 0.8333, 0.5, 0.3683], ["N", 0.0, 0.8333, 0.3683], ["N", 1.0, 0.3333, 0.3683], ["H", 0.3333, 1.0, 0.3462], ["H", 0.1667, 0.1667, 0.3462], ["H", 0.3333, 0.5, 0.3462], ["H", 0.5, 0.8333, 0.3462], ["H", 0.6667, 0.6667, 0.3462], ["H", 0.6667, 0.1667, 0.3462], ["H", 0.8333, 0.5, 0.3462], ["H", 0.0, 0.8333, 0.3462], ["H", 1.0, 0.3333, 0.3462], ["Ga", 0.0005, 0.4993, 0.0008], ["Ga", 0.1707, 0.8327, 0.0008], ["Ga", 0.0018, 0.9972, 0.999], ["Ga", 0.163, 0.3346, 0.0019], ["Ga", 0.3337, 0.6656, 0.0002], ["Ga", 0.3291, 0.1596, 0.9988], ["Ga", 0.4952, 0.5002, 0.999], ["Ga", 0.6751, 0.8319, 0.9979], ["Ga", 0.498, 0.9993, 0.0027], ["Ga", 0.6657, 0.3305, 0.9994], ["Ga", 0.8371, 0.6644, 0.9991], ["Ga", 0.8264, 0.1618, 0.0007], ["N", 0.1674, 0.664, 0.0147], ["N", 0.3324, 0.9997, 0.0157], ["N", 0.1654, 0.1667, 0.013], ["N", 0.3315, 0.4998, 0.0151], ["N", 0.5059, 0.8324, 0.0124], ["N", 0.4963, 0.3317, 0.0115], ["N", 0.6672, 0.6617, 0.0129], ["N", 0.8361, 0.9984, 0.0133], ["N", 0.6641, 0.1661, 0.0159], ["N", 0.8323, 0.4974, 0.0135], ["N", 0.0022, 0.8317, 0.0138], ["N", 0.9939, 0.3296, 0.0141], ["Ga", 0.1671, 0.6665, 0.0564], ["Ga", 0.3331, 0.0003, 0.0569], ["Ga", 0.1665, 0.1661, 0.0557], ["Ga", 0.3336, 0.5003, 0.0566], ["Ga", 0.5014, 0.8331, 0.0556], ["Ga", 0.4994, 0.333, 0.055], ["Ga", 0.6668, 0.6659, 0.0554], ["Ga", 0.8338, 0.9996, 0.0557], ["Ga", 0.6667, 0.1672, 0.0569], ["Ga", 0.833, 0.4997, 0.0558], ["Ga", 0.0004, 0.8332, 0.0559], ["Ga", 0.9989, 0.3328, 0.0563], ["N", 0.0, 0.5, 0.07], ["N", 0.1667, 0.8333, 0.07], ["N", 0.0, 0.0, 0.07], ["N", 0.1667, 0.3333, 0.07], ["N", 0.3333, 0.6667, 0.07], ["N", 0.3333, 0.1667, 0.07], ["N", 0.5, 0.5, 0.07], ["N", 0.6667, 0.8333, 0.07], ["N", 0.5, 0.0, 0.07], ["N", 0.6667, 0.3333, 0.07], ["N", 0.8333, 0.6667, 0.07], ["N", 0.8333, 0.1667, 0.07], ["Ga", 0.0, 0.5, 0.1123], ["Ga", 0.1667, 0.8333, 0.1123], ["Ga", 0.0, 0.0, 0.1123], ["Ga", 0.1667, 0.3333, 0.1123], ["Ga", 0.3333, 0.6667, 0.1123], ["Ga", 0.3333, 0.1667, 0.1123], ["Ga", 0.5, 0.5, 0.1123], ["Ga", 0.6667, 0.8333, 0.1123], ["Ga", 0.5, 0.0, 0.1123], ["Ga", 0.6667, 0.3333, 0.1123], ["Ga", 0.8333, 0.6667, 0.1123], ["Ga", 0.8333, 0.1667, 0.1123], ["N", 0.1667, 0.6667, 0.1262], ["N", 0.3333, 1.0, 0.1262], ["N", 0.1667, 0.1667, 0.1262], ["N", 0.3333, 0.5, 0.1262], ["N", 0.5, 0.8333, 0.1262], ["N", 0.5, 0.3333, 0.1262], ["N", 0.6667, 0.6667, 0.1262], ["N", 0.8333, 1.0, 0.1262], ["N", 0.6667, 0.1667, 0.1262], ["N", 0.8333, 0.5, 0.1262], ["N", 0.0, 0.8333, 0.1262], ["N", 1.0, 0.3333, 0.1262], ["Ga", 0.1667, 0.6667, 0.1685], ["Ga", 0.3333, 1.0, 0.1685], ["Ga", 0.1667, 0.1667, 0.1685], ["Ga", 0.3333, 0.5, 0.1685], ["Ga", 0.5, 0.8333, 0.1685], ["Ga", 0.5, 0.3333, 0.1685], ["Ga", 0.6667, 0.6667, 0.1685], ["Ga", 0.8333, 1.0, 0.1685], ["Ga", 0.6667, 0.1667, 0.1685], ["Ga", 0.8333, 0.5, 0.1685], ["Ga", 0.0, 0.8333, 0.1685], ["Ga", 1.0, 0.3333, 0.1685], ["N", 0.0, 0.5, 0.1824], ["N", 0.1667, 0.8333, 0.1824], ["N", 0.0, 0.0, 0.1824], ["N", 0.1667, 0.3333, 0.1824], ["N", 0.3333, 0.6667, 0.1824], ["N", 0.3333, 0.1667, 0.1824], ["N", 0.5, 0.5, 0.1824], ["N", 0.6667, 0.8333, 0.1824], ["N", 0.5, 0.0, 0.1824], ["N", 0.6667, 0.3333, 0.1824], ["N", 0.8333, 0.6667, 0.1824], ["N", 0.8333, 0.1667, 0.1824], ["Ga", 0.0, 0.5, 0.2247], ["Ga", 0.1667, 0.8333, 0.2247], ["Ga", 0.0, 0.0, 0.2247], ["Ga", 0.1667, 0.3333, 0.2247], ["Ga", 0.3333, 0.6667, 0.2247], ["Ga", 0.3333, 0.1667, 0.2247], ["Ga", 0.5, 0.5, 0.2247], ["Ga", 0.6667, 0.8333, 0.2247], ["Ga", 0.5, 0.0, 0.2247], ["Ga", 0.6667, 0.3333, 0.2247], ["Ga", 0.8333, 0.6667, 0.2247], ["Ga", 0.8333, 0.1667, 0.2247], ["N", 0.1667, 0.6667, 0.2385], ["N", 0.3333, 1.0, 0.2385], ["N", 0.1667, 0.1667, 0.2385], ["N", 0.3333, 0.5, 0.2385], ["N", 0.5, 0.8333, 0.2385], ["N", 0.5, 0.3333, 0.2385], ["N", 0.6667, 0.6667, 0.2385], ["N", 0.8333, 1.0, 0.2385], ["N", 0.6667, 0.1667, 0.2385], ["N", 0.8333, 0.5, 0.2385], ["N", 0.0, 0.8333, 0.2385], ["N", 1.0, 0.3333, 0.2385], ["H", 0.3333, 1.0, 0.2606], ["H", 0.1667, 0.1667, 0.2606], ["H", 0.3333, 0.5, 0.2606], ["H", 0.5, 0.8333, 0.2606], ["H", 0.6667, 0.6667, 0.2606], ["H", 0.6667, 0.1667, 0.2606], ["H", 0.8333, 0.5, 0.2606], ["H", 0.0, 0.8333, 0.2606], ["H", 1.0, 0.3333, 0.2606], ["Si", 0.4407, 0.7186, 0.7699], ["O", 0.2914, 0.1109, 0.9599], ["O", 0.4288, 0.856, 0.8891], ["O", 0.569, 0.8596, 0.7839], ["O", 0.3626, 0.1861, 0.7315], ["Be", 0.6865, 0.8071, 0.9275], ["Si", 0.2062, 0.5948, 0.8524], ["O", 0.9126, 0.1236, 0.908], ["O", 0.3095, 0.5876, 0.8782], ["O", 0.6253, 0.9631, 0.837], ["O", 0.9761, 0.8945, 0.6673], ["Be", 0.5087, 0.7944, 0.6581], ["O", 0.4068, 0.1801, 0.8295], ["Be", 0.435, 0.7257, 0.8938], ["O", 0.6279, 0.1236, 0.9164], ["O", 0.0781, 0.3424, 0.7815], ["Be", 0.2174, 0.4311, 0.8947], ["O", 0.3589, 0.7289, 0.6446], ["O", 0.6457, 0.6906, 0.6934], ["Be", 0.6172, 0.3563, 0.7083], ["O", 0.7991, 0.4619, 0.8579], ["O", 0.2046, 0.9685, 0.6983], ["O", 0.7241, 0.1398, 0.7328], ["Be", 0.8401, 0.794, 0.8824], ["Be", 0.6878, 0.1924, 0.8872], ["O", 0.458, 0.5861, 0.775], ["Si", 0.8531, 0.1454, 0.7149], ["O", 0.1103, 0.408, 0.6677], ["O", 0.0049, 0.9687, 0.9588], ["O", 0.6785, 0.3129, 0.9598], ["O", 0.4307, 0.9878, 0.7253], ["O", 0.8355, 0.6665, 0.8209], ["Si", 0.7959, 0.2422, 0.8044], ["Be", 0.3053, 0.4026, 0.9479], ["O", 0.6306, 0.783, 0.6441], ["Be", 0.1101, 0.9823, 0.7759], ["Si", 0.2543, 0.2358, 0.8949], ["Be", 0.939, 0.2618, 0.9004], ["Si", 0.6526, 0.1592, 0.9505], ["O", 0.7815, 0.8714, 0.8099], ["Si", 0.6882, 0.9481, 0.8071], ["Be", 0.7826, 0.483, 0.6583], ["Be", 0.6704, 0.8412, 0.6968], ["O", 0.3232, 0.3567, 0.8131], ["O", 0.075, 0.4126, 0.9121], ["O", 0.1576, 0.8087, 0.6509], ["O", 0.3128, 0.3441, 0.6889], ["O", 0.778, 0.6165, 0.6459], ["Be", 0.3547, 0.3294, 0.7215], ["Be", 0.4411, 0.1741, 0.8611], ["O", 0.6268, 0.2857, 0.7389], ["Si", 0.8703, 0.5835, 0.7164], ["O", 0.2245, 0.839, 0.9631], ["Si", 0.5294, 0.1885, 0.6574], ["Be", 0.8706, 0.8194, 0.9492], ["Be", 0.9736, 0.7081, 0.8009], ["O", 0.7841, 0.6397, 0.7338], ["O", 0.6642, 0.3288, 0.6432], ["O", 0.9303, 0.4656, 0.6473], ["Be", 0.5912, 0.0793, 0.84], ["Si", 0.1065, 0.2456, 0.76], ["O", 0.3414, 0.9799, 0.9156], ["O", 0.4661, 0.76, 0.735], ["O", 0.8672, 0.2682, 0.6925], ["O", 0.0328, 0.622, 0.7901], ["Be", 0.0562, 0.5541, 0.9024], ["O", 0.4832, 0.3508, 0.7795], ["Si", 0.4513, 0.323, 0.8139], ["Be", 0.6456, 0.6451, 0.66], ["O", 0.2392, 0.723, 0.832], ["Be", 0.3385, 0.9941, 0.949], ["Be", 0.3915, 0.3571, 0.6578], ["Be", 0.1976, 0.693, 0.7995], ["Be", 0.3778, 0.4284, 0.7764], ["Be", 0.6416, 0.5933, 0.7189], ["O", 0.2918, 0.7016, 0.7763], ["O", 0.7798, 0.1397, 0.9623], ["O", 0.0539, 0.5357, 0.8677], ["Be", 0.0777, 0.421, 0.946], ["O", 0.7987, 0.1032, 0.794], ["O", 0.4509, 0.5114, 0.9602], ["O", 0.5439, 0.1179, 0.8692], ["O", 0.1917, 0.4692, 0.8311], ["O", 0.875, 0.6775, 0.9592], ["O", 0.1935, 0.9395, 0.756], ["Be", 0.246, 0.3684, 0.839], ["O", 0.5283, 0.4286, 0.7216], ["O", 0.9264, 0.8835, 0.8571], ["O", 0.9116, 0.5505, 0.9123], ["O", 0.1617, 0.3607, 0.9621], ["O", 0.1838, 0.6908, 0.9157], ["O", 0.7505, 0.6311, 0.8759], ["O", 0.8753, 0.1995, 0.6417], ["Be", 0.9442, 0.9997, 0.6822], ["Be", 0.5056, 0.3101, 0.7491], ["Be", 0.5837, 0.1402, 0.7223], ["O", 0.8311, 0.3482, 0.7773], ["O", 0.3958, 0.2093, 0.6473], ["O", 0.1957, 0.3027, 0.8697], ["Be", 0.9052, 0.3988, 0.857], ["O", 0.3368, 0.6705, 0.9595], ["O", 0.0195, 0.5164, 0.9602], ["Be", 0.0666, 0.3846, 0.811], ["O", 0.7203, 0.8126, 0.9599], ["Si", 0.0799, 0.8442, 0.6795], ["O", 0.839, 0.2827, 0.8806], ["O", 0.3834, 0.2251, 0.8845], ["O", 0.9957, 0.2065, 0.7329], ["Be", 0.8225, 0.542, 0.8879], ["O", 0.0472, 0.1494, 0.6781], ["O", 0.8141, 0.9882, 0.7008], ["O", 0.9265, 0.3407, 0.8262], ["O", 0.6513, 0.2017, 0.8187], ["O", 0.2698, 0.3476, 0.7484], ["O", 0.5333, 0.7184, 0.9177], ["Si", 0.4222, 0.839, 0.7122], ["O", 0.5089, 0.0451, 0.6442], ["O", 0.9116, 0.4868, 0.7363], ["O", 0.8415, 0.8508, 0.9134], ["Be", 0.4543, 0.6455, 0.9462], ["Si", 0.2892, 0.0182, 0.729], ["Be", 0.1511, 0.056, 0.9441], ["O", 0.4979, 0.0385, 0.9636], ["Be", 0.2255, 0.7129, 0.9481], ["O", 0.0001, 0.7006, 0.6976], ["Be", 0.9518, 0.4986, 0.769], ["O", 0.5094, 0.5017, 0.647], ["O", 0.0222, 0.869, 0.8015], ["O", 0.1337, 0.0937, 0.9119], ["O", 0.5563, 0.2055, 0.6913], ["O", 0.0882, 0.1045, 0.7733], ["Be", 0.9244, 0.5794, 0.9448], ["Be", 0.2592, 0.7548, 0.664], ["Si", 0.1689, 0.2997, 0.6718], ["Be", 0.2944, 0.8333, 0.9044], ["Si", 0.896, 0.8453, 0.8239], ["Be", 0.9614, 0.0273, 0.9126], ["O", 0.2978, 0.3747, 0.9155], ["O", 0.5462, 0.8717, 0.6877], ["O", 0.5791, 0.4568, 0.8317], ["O", 0.759, 0.4692, 0.6923], ["Be", 0.4812, 0.0143, 0.8988], ["O", 0.2411, 0.315, 0.6396], ["Si", 0.9413, 0.3345, 0.6625], ["Be", 0.7749, 0.3119, 0.746], ["Si", 0.7301, 0.5475, 0.8445], ["O", 0.2768, 0.7587, 0.6959]]}, "structure_after_r2scan": {"lattice_angstrom": [[9.567, 5.524, 0.0], [-9.567, 5.524, 0.0], [0.0, 0.0, 46.238]], "sites_fractional": [["Ga", 0.9927, 0.4973, 0.6078], ["Ga", 0.1651, 0.8317, 0.6098], ["Ga", 0.999, 0.9979, 0.6031], ["Ga", 0.1739, 0.3363, 0.605], ["Ga", 0.3359, 0.6729, 0.6069], ["Ga", 0.3372, 0.1711, 0.6079], ["Ga", 0.5038, 0.5043, 0.6076], ["Ga", 0.6629, 0.8286, 0.6063], ["Ga", 0.5019, 0.0051, 0.606], ["Ga", 0.667, 0.3357, 0.6035], ["Ga", 0.8248, 0.6614, 0.6086], ["Ga", 0.8371, 0.1716, 0.6048], ["N", 0.1625, 0.6656, 0.5948], ["N", 0.3284, 0.9989, 0.5942], ["N", 0.1667, 0.1623, 0.5925], ["N", 0.338, 0.5076, 0.5929], ["N", 0.5019, 0.8395, 0.5923], ["N", 0.4983, 0.3353, 0.5919], ["N", 0.6671, 0.6671, 0.5916], ["N", 0.8326, 0.9988, 0.5936], ["N", 0.6698, 0.1691, 0.5914], ["N", 0.834, 0.5024, 0.5919], ["N", 0.9977, 0.8295, 0.5952], ["N", 0.0084, 0.3402, 0.5924], ["Ga", 0.1658, 0.6661, 0.5517], ["Ga", 0.3321, 0.9997, 0.5514], ["Ga", 0.1677, 0.1665, 0.5501], ["Ga", 0.3352, 0.5022, 0.5509], ["Ga", 0.5003, 0.8343, 0.5505], ["Ga", 0.4994, 0.3341, 0.5504], ["Ga", 0.6665, 0.666, 0.5505], ["Ga", 0.8321, 0.9993, 0.5504], ["Ga", 0.6666, 0.1667, 0.5499], ["Ga", 0.8339, 0.5008, 0.5504], ["Ga", 0.9996, 0.8311, 0.5512], ["Ga", 0.0018, 0.3355, 0.5504], ["N", 0.0, 0.5, 0.5368], ["N", 0.1667, 0.8333, 0.5368], ["N", 0.0, 0.0, 0.5368], ["N", 0.1667, 0.3333, 0.5368], ["N", 0.3333, 0.6667, 0.5368], ["N", 0.3333, 0.1667, 0.5368], ["N", 0.5, 0.5, 0.5368], ["N", 0.6667, 0.8333, 0.5368], ["N", 0.5, 0.0, 0.5368], ["N", 0.6667, 0.3333, 0.5368], ["N", 0.8333, 0.6667, 0.5368], ["N", 0.8333, 0.1667, 0.5368], ["Ga", 0.0, 0.5, 0.4945], ["Ga", 0.1667, 0.8333, 0.4945], ["Ga", 0.0, 0.0, 0.4945], ["Ga", 0.1667, 0.3333, 0.4945], ["Ga", 0.3333, 0.6667, 0.4945], ["Ga", 0.3333, 0.1667, 0.4945], ["Ga", 0.5, 0.5, 0.4945], ["Ga", 0.6667, 0.8333, 0.4945], ["Ga", 0.5, 0.0, 0.4945], ["Ga", 0.6667, 0.3333, 0.4945], ["Ga", 0.8333, 0.6667, 0.4945], ["Ga", 0.8333, 0.1667, 0.4945], ["N", 0.1667, 0.6667, 0.4806], ["N", 0.3333, 1.0, 0.4806], ["N", 0.1667, 0.1667, 0.4806], ["N", 0.3333, 0.5, 0.4806], ["N", 0.5, 0.8333, 0.4806], ["N", 0.5, 0.3333, 0.4806], ["N", 0.6667, 0.6667, 0.4806], ["N", 0.8333, 1.0, 0.4806], ["N", 0.6667, 0.1667, 0.4806], ["N", 0.8333, 0.5, 0.4806], ["N", 0.0, 0.8333, 0.4806], ["N", 1.0, 0.3333, 0.4806], ["Ga", 0.1667, 0.6667, 0.4383], ["Ga", 0.3333, 1.0, 0.4383], ["Ga", 0.1667, 0.1667, 0.4383], ["Ga", 0.3333, 0.5, 0.4383], ["Ga", 0.5, 0.8333, 0.4383], ["Ga", 0.5, 0.3333, 0.4383], ["Ga", 0.6667, 0.6667, 0.4383], ["Ga", 0.8333, 1.0, 0.4383], ["Ga", 0.6667, 0.1667, 0.4383], ["Ga", 0.8333, 0.5, 0.4383], ["Ga", 0.0, 0.8333, 0.4383], ["Ga", 1.0, 0.3333, 0.4383], ["N", 0.0, 0.5, 0.4245], ["N", 0.1667, 0.8333, 0.4245], ["N", 0.0, 0.0, 0.4245], ["N", 0.1667, 0.3333, 0.4245], ["N", 0.3333, 0.6667, 0.4245], ["N", 0.3333, 0.1667, 0.4245], ["N", 0.5, 0.5, 0.4245], ["N", 0.6667, 0.8333, 0.4245], ["N", 0.5, 0.0, 0.4245], ["N", 0.6667, 0.3333, 0.4245], ["N", 0.8333, 0.6667, 0.4245], ["N", 0.8333, 0.1667, 0.4245], ["Ga", 0.0, 0.5, 0.3821], ["Ga", 0.1667, 0.8333, 0.3821], ["Ga", 0.0, 0.0, 0.3821], ["Ga", 0.1667, 0.3333, 0.3821], ["Ga", 0.3333, 0.6667, 0.3821], ["Ga", 0.3333, 0.1667, 0.3821], ["Ga", 0.5, 0.5, 0.3821], ["Ga", 0.6667, 0.8333, 0.3821], ["Ga", 0.5, 0.0, 0.3821], ["Ga", 0.6667, 0.3333, 0.3821], ["Ga", 0.8333, 0.6667, 0.3821], ["Ga", 0.8333, 0.1667, 0.3821], ["N", 0.1667, 0.6667, 0.3683], ["N", 0.3333, 1.0, 0.3683], ["N", 0.1667, 0.1667, 0.3683], ["N", 0.3333, 0.5, 0.3683], ["N", 0.5, 0.8333, 0.3683], ["N", 0.5, 0.3333, 0.3683], ["N", 0.6667, 0.6667, 0.3683], ["N", 0.8333, 1.0, 0.3683], ["N", 0.6667, 0.1667, 0.3683], ["N", 0.8333, 0.5, 0.3683], ["N", 0.0, 0.8333, 0.3683], ["N", 1.0, 0.3333, 0.3683], ["H", 0.3333, 1.0, 0.3462], ["H", 0.1667, 0.1667, 0.3462], ["H", 0.3333, 0.5, 0.3462], ["H", 0.5, 0.8333, 0.3462], ["H", 0.6667, 0.6667, 0.3462], ["H", 0.6667, 0.1667, 0.3462], ["H", 0.8333, 0.5, 0.3462], ["H", 0.0, 0.8333, 0.3462], ["H", 1.0, 0.3333, 0.3462], ["Ga", 0.9993, 0.4989, 0.0009], ["Ga", 0.1706, 0.8332, 0.0009], ["Ga", 0.0019, 0.9977, 0.9992], ["Ga", 0.1628, 0.3356, 0.0021], ["Ga", 0.3335, 0.6661, 0.0002], ["Ga", 0.329, 0.1602, 0.999], ["Ga", 0.4954, 0.5013, 0.9991], ["Ga", 0.6754, 0.8325, 0.9981], ["Ga", 0.498, 0.0002, 0.0028], ["Ga", 0.6655, 0.3311, 0.9997], ["Ga", 0.837, 0.6649, 0.9993], ["Ga", 0.8262, 0.1622, 0.0009], ["N", 0.1671, 0.6641, 0.0146], ["N", 0.3324, 0.0003, 0.0159], ["N", 0.1655, 0.1675, 0.0131], ["N", 0.3316, 0.5008, 0.0152], ["N", 0.5059, 0.8331, 0.0124], ["N", 0.4963, 0.3325, 0.0116], ["N", 0.6675, 0.6626, 0.013], ["N", 0.8364, 0.9992, 0.0134], ["N", 0.664, 0.1667, 0.0161], ["N", 0.832, 0.4979, 0.0137], ["N", 0.0023, 0.8322, 0.014], ["N", 0.9937, 0.3299, 0.0143], ["Ga", 0.167, 0.6666, 0.0563], ["Ga", 0.333, 0.0003, 0.0569], ["Ga", 0.1665, 0.1663, 0.0557], ["Ga", 0.3335, 0.5005, 0.0566], ["Ga", 0.5014, 0.8331, 0.0555], ["Ga", 0.4993, 0.3331, 0.055], ["Ga", 0.6668, 0.6659, 0.0554], ["Ga", 0.8338, 0.9997, 0.0556], ["Ga", 0.6666, 0.1672, 0.057], ["Ga", 0.8329, 0.4999, 0.0559], ["Ga", 0.0004, 0.8332, 0.0559], ["Ga", 0.9987, 0.3328, 0.0563], ["N", 0.0, 0.5, 0.07], ["N", 0.1667, 0.8333, 0.07], ["N", 0.0, 0.0, 0.07], ["N", 0.1667, 0.3333, 0.07], ["N", 0.3333, 0.6667, 0.07], ["N", 0.3333, 0.1667, 0.07], ["N", 0.5, 0.5, 0.07], ["N", 0.6667, 0.8333, 0.07], ["N", 0.5, 0.0, 0.07], ["N", 0.6667, 0.3333, 0.07], ["N", 0.8333, 0.6667, 0.07], ["N", 0.8333, 0.1667, 0.07], ["Ga", 0.0, 0.5, 0.1123], ["Ga", 0.1667, 0.8333, 0.1123], ["Ga", 0.0, 0.0, 0.1123], ["Ga", 0.1667, 0.3333, 0.1123], ["Ga", 0.3333, 0.6667, 0.1123], ["Ga", 0.3333, 0.1667, 0.1123], ["Ga", 0.5, 0.5, 0.1123], ["Ga", 0.6667, 0.8333, 0.1123], ["Ga", 0.5, 0.0, 0.1123], ["Ga", 0.6667, 0.3333, 0.1123], ["Ga", 0.8333, 0.6667, 0.1123], ["Ga", 0.8333, 0.1667, 0.1123], ["N", 0.1667, 0.6667, 0.1262], ["N", 0.3333, 1.0, 0.1262], ["N", 0.1667, 0.1667, 0.1262], ["N", 0.3333, 0.5, 0.1262], ["N", 0.5, 0.8333, 0.1262], ["N", 0.5, 0.3333, 0.1262], ["N", 0.6667, 0.6667, 0.1262], ["N", 0.8333, 1.0, 0.1262], ["N", 0.6667, 0.1667, 0.1262], ["N", 0.8333, 0.5, 0.1262], ["N", 0.0, 0.8333, 0.1262], ["N", 1.0, 0.3333, 0.1262], ["Ga", 0.1667, 0.6667, 0.1685], ["Ga", 0.3333, 1.0, 0.1685], ["Ga", 0.1667, 0.1667, 0.1685], ["Ga", 0.3333, 0.5, 0.1685], ["Ga", 0.5, 0.8333, 0.1685], ["Ga", 0.5, 0.3333, 0.1685], ["Ga", 0.6667, 0.6667, 0.1685], ["Ga", 0.8333, 1.0, 0.1685], ["Ga", 0.6667, 0.1667, 0.1685], ["Ga", 0.8333, 0.5, 0.1685], ["Ga", 0.0, 0.8333, 0.1685], ["Ga", 1.0, 0.3333, 0.1685], ["N", 0.0, 0.5, 0.1824], ["N", 0.1667, 0.8333, 0.1824], ["N", 0.0, 0.0, 0.1824], ["N", 0.1667, 0.3333, 0.1824], ["N", 0.3333, 0.6667, 0.1824], ["N", 0.3333, 0.1667, 0.1824], ["N", 0.5, 0.5, 0.1824], ["N", 0.6667, 0.8333, 0.1824], ["N", 0.5, 0.0, 0.1824], ["N", 0.6667, 0.3333, 0.1824], ["N", 0.8333, 0.6667, 0.1824], ["N", 0.8333, 0.1667, 0.1824], ["Ga", 0.0, 0.5, 0.2247], ["Ga", 0.1667, 0.8333, 0.2247], ["Ga", 0.0, 0.0, 0.2247], ["Ga", 0.1667, 0.3333, 0.2247], ["Ga", 0.3333, 0.6667, 0.2247], ["Ga", 0.3333, 0.1667, 0.2247], ["Ga", 0.5, 0.5, 0.2247], ["Ga", 0.6667, 0.8333, 0.2247], ["Ga", 0.5, 0.0, 0.2247], ["Ga", 0.6667, 0.3333, 0.2247], ["Ga", 0.8333, 0.6667, 0.2247], ["Ga", 0.8333, 0.1667, 0.2247], ["N", 0.1667, 0.6667, 0.2385], ["N", 0.3333, 1.0, 0.2385], ["N", 0.1667, 0.1667, 0.2385], ["N", 0.3333, 0.5, 0.2385], ["N", 0.5, 0.8333, 0.2385], ["N", 0.5, 0.3333, 0.2385], ["N", 0.6667, 0.6667, 0.2385], ["N", 0.8333, 1.0, 0.2385], ["N", 0.6667, 0.1667, 0.2385], ["N", 0.8333, 0.5, 0.2385], ["N", 0.0, 0.8333, 0.2385], ["N", 1.0, 0.3333, 0.2385], ["H", 0.3333, 1.0, 0.2606], ["H", 0.1667, 0.1667, 0.2606], ["H", 0.3333, 0.5, 0.2606], ["H", 0.5, 0.8333, 0.2606], ["H", 0.6667, 0.6667, 0.2606], ["H", 0.6667, 0.1667, 0.2606], ["H", 0.8333, 0.5, 0.2606], ["H", 0.0, 0.8333, 0.2606], ["H", 1.0, 0.3333, 0.2606], ["Si", 0.4435, 0.7169, 0.7703], ["O", 0.2912, 0.1122, 0.9601], ["O", 0.4288, 0.8577, 0.8893], ["O", 0.5699, 0.8539, 0.7857], ["O", 0.3615, 0.1839, 0.7318], ["Be", 0.6879, 0.8078, 0.9276], ["Si", 0.2048, 0.5958, 0.8525], ["O", 0.9111, 0.1242, 0.9093], ["O", 0.3085, 0.5892, 0.8784], ["O", 0.6271, 0.9661, 0.8379], ["O", 0.9805, 0.9013, 0.6658], ["Be", 0.5072, 0.7924, 0.6586], ["O", 0.4043, 0.1804, 0.8301], ["Be", 0.4366, 0.7279, 0.8936], ["O", 0.6272, 0.1252, 0.9165], ["O", 0.0774, 0.3371, 0.7826], ["Be", 0.2166, 0.4331, 0.8948], ["O", 0.3573, 0.7267, 0.6452], ["O", 0.6445, 0.689, 0.6938], ["Be", 0.6164, 0.3559, 0.7087], ["O", 0.7956, 0.459, 0.8584], ["O", 0.2035, 0.968, 0.6982], ["O", 0.7212, 0.136, 0.7329], ["Be", 0.8434, 0.7937, 0.8829], ["Be", 0.6881, 0.1916, 0.8872], ["O", 0.4606, 0.5837, 0.7743], ["Si", 0.8516, 0.1422, 0.7154], ["O", 0.1099, 0.4097, 0.6691], ["O", 0.0064, 0.9682, 0.9593], ["O", 0.6763, 0.3132, 0.9602], ["O", 0.4292, 0.9869, 0.7253], ["O", 0.8383, 0.6664, 0.8216], ["Si", 0.795, 0.2413, 0.8043], ["Be", 0.305, 0.4048, 0.9481], ["O", 0.6295, 0.7818, 0.6445], ["Be", 0.1112, 0.9792, 0.7763], ["Si", 0.2547, 0.238, 0.8951], ["Be", 0.9389, 0.2616, 0.9007], ["Si", 0.6516, 0.1605, 0.9505], ["O", 0.7854, 0.8733, 0.812], ["Si", 0.6898, 0.9474, 0.8083], ["Be", 0.7811, 0.4828, 0.6587], ["Be", 0.6685, 0.8394, 0.6976], ["O", 0.3241, 0.3592, 0.8133], ["O", 0.0744, 0.4135, 0.9123], ["O", 0.158, 0.8079, 0.6512], ["O", 0.313, 0.345, 0.6894], ["O", 0.7777, 0.6166, 0.6463], ["Be", 0.3541, 0.3286, 0.7219], ["Be", 0.4401, 0.1756, 0.8616], ["O", 0.6266, 0.2844, 0.7391], ["Si", 0.8696, 0.5842, 0.7165], ["O", 0.2263, 0.8415, 0.9634], ["Si", 0.5279, 0.1882, 0.6577], ["Be", 0.8721, 0.8199, 0.9493], ["Be", 0.9752, 0.7066, 0.8013], ["O", 0.7824, 0.6379, 0.7344], ["O", 0.6628, 0.3287, 0.6436], ["O", 0.9289, 0.4638, 0.6477], ["Be", 0.5896, 0.0805, 0.8398], ["Si", 0.1048, 0.2414, 0.7608], ["O", 0.3406, 0.9808, 0.9157], ["O", 0.4721, 0.7657, 0.7358], ["O", 0.8662, 0.2661, 0.6932], ["O", 0.0336, 0.6202, 0.7902], ["Be", 0.0557, 0.5555, 0.9026], ["O", 0.4821, 0.3476, 0.7798], ["Si", 0.4505, 0.323, 0.8142], ["Be", 0.6443, 0.6445, 0.6605], ["O", 0.2377, 0.7239, 0.8321], ["Be", 0.3389, 0.9961, 0.9491], ["Be", 0.3898, 0.3565, 0.6582], ["Be", 0.1989, 0.6922, 0.7996], ["Be", 0.3765, 0.4263, 0.7765], ["Be", 0.6399, 0.5919, 0.7195], ["O", 0.294, 0.6979, 0.7768], ["O", 0.7781, 0.1412, 0.9628], ["O", 0.0527, 0.5363, 0.8679], ["Be", 0.0743, 0.4196, 0.9462], ["O", 0.7978, 0.1015, 0.7946], ["O", 0.4507, 0.5137, 0.9604], ["O", 0.5441, 0.1203, 0.8692], ["O", 0.1894, 0.4689, 0.8314], ["O", 0.8747, 0.6771, 0.9595], ["O", 0.1926, 0.9358, 0.756], ["Be", 0.2455, 0.3697, 0.8391], ["O", 0.5275, 0.4273, 0.722], ["O", 0.9341, 0.8831, 0.858], ["O", 0.9102, 0.5499, 0.9125], ["O", 0.1621, 0.3639, 0.9625], ["O", 0.1833, 0.6935, 0.916], ["O", 0.7504, 0.6315, 0.8762], ["O", 0.8783, 0.1995, 0.6423], ["Be", 0.9445, 0.0014, 0.6822], ["Be", 0.5044, 0.3073, 0.7495], ["Be", 0.5821, 0.1387, 0.7223], ["O", 0.8329, 0.3465, 0.7769], ["O", 0.3938, 0.2083, 0.6477], ["O", 0.1957, 0.304, 0.8699], ["Be", 0.9039, 0.3985, 0.8572], ["O", 0.3385, 0.6734, 0.9594], ["O", 0.0117, 0.51, 0.9604], ["Be", 0.0644, 0.3834, 0.8115], ["O", 0.721, 0.8135, 0.9601], ["Si", 0.0793, 0.8458, 0.6791], ["O", 0.8395, 0.2816, 0.8807], ["O", 0.3851, 0.228, 0.8854], ["O", 0.9911, 0.2017, 0.7342], ["Be", 0.8198, 0.5402, 0.8883], ["O", 0.0475, 0.152, 0.6798], ["O", 0.8134, 0.9856, 0.701], ["O", 0.9239, 0.3408, 0.8264], ["O", 0.6493, 0.2014, 0.8182], ["O", 0.2674, 0.3443, 0.7489], ["O", 0.5344, 0.7204, 0.9176], ["Si", 0.422, 0.8381, 0.7127], ["O", 0.5086, 0.0452, 0.6445], ["O", 0.9141, 0.4894, 0.736], ["O", 0.8436, 0.8518, 0.9136], ["Be", 0.4554, 0.6474, 0.946], ["Si", 0.2875, 0.0164, 0.7291], ["Be", 0.1511, 0.057, 0.9442], ["O", 0.4975, 0.0397, 0.9638], ["Be", 0.2322, 0.7203, 0.9478], ["O", 0.9967, 0.7034, 0.6974], ["Be", 0.9525, 0.4985, 0.7687], ["O", 0.5084, 0.5003, 0.6473], ["O", 0.0259, 0.868, 0.8021], ["O", 0.1335, 0.0957, 0.912], ["O", 0.5551, 0.2048, 0.6915], ["O", 0.0887, 0.1008, 0.7738], ["Be", 0.9212, 0.5762, 0.9451], ["Be", 0.257, 0.7513, 0.6648], ["Si", 0.1688, 0.3015, 0.6727], ["Be", 0.2932, 0.8349, 0.9039], ["Si", 0.9009, 0.8456, 0.8248], ["Be", 0.9617, 0.029, 0.9123], ["O", 0.2969, 0.3762, 0.9159], ["O", 0.5451, 0.8705, 0.688], ["O", 0.5786, 0.4574, 0.8319], ["O", 0.7579, 0.4689, 0.6926], ["Be", 0.4804, 0.0153, 0.8989], ["O", 0.2379, 0.315, 0.6404], ["Si", 0.9411, 0.334, 0.6633], ["Be", 0.774, 0.3085, 0.746], ["Si", 0.7297, 0.547, 0.8448], ["O", 0.2761, 0.7549, 0.6967]]}, "definitions": "The barrier for holes is the channel's valence edge less the insulator's, and that for electrons is the insulator's conduction edge less the channel's. By our own rule, the glass's valence edge passes over one filled level for every 20 anions, which in oxides usually puts it 0.2 to 0.7 eV under the highest, and with nitrogen can put it further. Its conduction edge passes over up to as many empty levels that are spread over fewer than ten atoms.", "run_times": ["r²SCAN and HSE06 on the channel's crystal (4 atoms): 11 s on 16 vCPUs (Intel Xeon).", "melt, quench and vibrations of the glass with PET-MAD, 6 runs (138 atoms): 3,272 to 3,628 s each on 4 vCPUs (AMD EPYC).", "r²SCAN relaxation of the glass in the DFT code, 6 runs (138 atoms): 117 to 315 s each on 16 vCPUs (AMD EPYC).", "levels of the glass in the DFT code, once with HSE06 and twice with dielectric-dependent PBE0, 6 runs (138 atoms): 166 to 280 s each on 16 vCPUs (AMD EPYC, Intel Xeon).", "melt and quench of the insulator on the channel with PET-MAD, 10 runs (315 atoms): 1,705 to 2,707 s each on 16 vCPUs (AMD EPYC).", "r²SCAN relaxation of the stack in the DFT code, 10 runs (405 atoms): 248 to 1,138 s each on 16 vCPUs (AMD EPYC, Intel Xeon)."]}